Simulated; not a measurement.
{"title": "On bare CoO(100), one Co atom takes 2 Me₂amd", "sort": "removal by an acid", "process": "A model of a step in thermal atomic layer etching. Materials and reagents are varied systematically, so this pair needn't be a known or workable etch.", "surface": "bare CoO(100). The reacting atom is one of the top Co atoms, chosen for its low coordination. It starts with 5 O as neighbours.", "notation": "Each energy is that of its equation's right side less the left, so it's negative where energy is released. What isn't in square brackets is a gas. Me₂amd is N,N'-dimethylacetamidinate.", "series": [{"series": "On oxides, a metal atom takes 2 Me₂amd", "what_changes": "the surface", "here": "bare CoO(100)"}, {"series": "On the (100) face of a rock-salt oxide, a metal atom takes 2 Me₂amd", "what_changes": "the compound", "here": "CoO"}, {"series": "On bare CoO(100), one Co atom takes 2 of an anionic ligand", "what_changes": "the ligand", "here": "Me₂amd"}, {"series": "On bare CoO(100), one Co atom takes one Me₂amd after another", "what_changes": "their number", "here": 2}, {"series": "On oxides, a metal atom takes as many Me₂amd as its valence", "what_changes": "the surface", "here": "bare CoO(100)"}], "method": {"slab": "The slab was cut from the crystal, at r²SCAN+rVV10's lattice, as a stoichiometric and nonpolar one whose ending the learned potential PET-MAD chose. Both its sides were relaxed in r²SCAN+rVV10 before its lowest atoms were held. Its ions start in high spin, in an antiferromagnetic order. The searches for lower electronic states keep that order, and no Hubbard U is used. For this record DFT relaxed all but the 32 held atoms of the slab's 128 (Co₆₄O₆₄), in a periodic cell of 11.94 by 12.27 Å at 76° (1.42 nm²) that is 25 Å high.", "dft": "Plane-wave PAW DFT in our DFT code, with a cutoff of 570 eV (around which the plane waves fade out), the Γ point alone, Gaussian smearing of 0.02 eV and a dipole correction. Each gas is one molecule in a box, at the same cutoff. Structures were converged on r²SCAN+rVV10's own forces, to 0.03 eV/Å unless a doubt says otherwise, by our optimiser, in which a learned potential only chooses the next point. Each energy is then a single point with a search for lower electronic states, magnetic ones included. The values in HSE06-D3(BJ), rev-vdW-DF2 and RPBE are such single points on r²SCAN+rVV10's structures, and not those methods' own minima or saddles. RPBE has no dispersion term, so can put a state that dispersion binds, as it does a large adsorbed molecule, far too high.", "search": "Each changed surface was searched with the potential PET-MAD-S 1.6, learned from r²SCAN without spin, with D3(BJ) added, in 480 to 816 relaxations from random starts, short hot dynamics, ligands placed anew, hops of anions and hops of protons. That potential was shown Mg in place of Co, and Zn for the reacting atom, and in a second search Co itself there, for low spin. The lowest forms were then annealed and ranked again by a second learned potential, for further starts. Only forms in which every ligand is whole and bonded to the reacting atom, and no other metal atom has moved by over 1.6 Å, were counted. Those counts include a deeper search, from new starts and with more moves of anions, for the surface with 1 Me₂amd on its Co atom and 1 H on its O atoms, the surface with 2 Me₂amd on its Co atom and 2 H on its O atoms and the surface without its Co atom and with 2 H in its place. The vacancy was also searched without the limit on moves, which gained 0.1 eV at most. Molecules' shapes and spins were searched with the learned potential OrbMol-v2. DFT relaxed the lowest one or few of each, and its own lowest is given. A lower form may exist.", "crystal": "The bulk crystal is CoO in the space group Fm-3m, relaxed in r²SCAN+rVV10, with a 8×8×8 mesh of k-points. It starts as an antiferromagnet, and its largest moment in μB ends at 2.6 in HSE06-D3(BJ), 2.4 in RPBE, 2.4 in rev-vdW-DF2 and 2.5 in r²SCAN+rVV10."}, "known_errors": ["This sort missed our check against whether acetylacetone etches oxide powders continuously, a little or not at all, which tests only an order. Over 9 cases, the energy of an atom's whole removal from one flat face in r²SCAN+rVV10 put 7 of 20 like pairs (35%) in the measured order, where the mark was 75% and chance gives 50%. So these energies alone don't tell which oxides an acid etches. No other acid was tested. Split afterwards, 4 of 6 pairs of one valence were right, but only 3 of the other 14. The likely reason is that these energies lack the entropy of the gas that is used up, and so favour a metal that takes more ligands.", "A search with twice the effort and another seed led DFT to a form of one of the changed surfaces over 0.1 eV lower in 11 of 46 repeated cases (by up to 1.33 eV). Those repeats were made without any deeper search. On halides, slabs with 1.5 to 2.1 times the atoms changed 12 cases' energies by 0.076 eV on average (2.1% of their mean size), and by at most 0.22. VASP, on the same structures and where it found the same total moments, changed 26 cases' energies by 0.035 eV on average (1.3% of their mean size), and by at most 0.18. A finer k-mesh changed 24 cases' energies by 0.007 eV on average (0.2% of their mean size), and by at most 0.08.", "With two or more ligands on the atom, one search alone can miss a far lower form. ", "Molecules and crystals passed our check of the changes between like cases, against measured or tabulated enthalpies, which include the vibrations that these energies lack. r²SCAN+rVV10's mean errors, with their shares of the enthalpies' mean size, were 0.17 eV (5%) for 19 sublimations of halides, 0.10 eV (9%) for 13 gaseous dimers and adducts, 0.31 eV (33%) for 9 gas reactions that each exchange two to four F for Cl (half of it from InF₃ alone) and 0.33 eV (35%) for 4 reactions that form gaseous acetylacetonates. In the first two groups its values mostly lie above the enthalpies. On r²SCAN+rVV10's structures the four shares were 4, 8, 50 and 52% in HSE06-D3(BJ); 11, 10, 39 and 46% in rev-vdW-DF2; 43, 42, 41 and 53% in RPBE; 4, 5, 35 and 24% in ωB97M-V.", "Energies are electronic ones, extrapolated to no smearing, with no zero-point, thermal or entropy terms and no spin–orbit coupling. They hold for this slab and coverage, and the slab's size wasn't varied for this case.", "These are differences between minima. No barrier was calculated, nor any decomposition of the ligands, and each gas is the one written molecule, though some would condense or form larger ones."], "doubts": ["Some of these results are doubtful; see the notes after them."], "values": [{"quantity": "energy to take up the last ligand from its acid", "definition": "[the surface with 1 Me₂amd on its Co atom and 1 H on its O atoms] + H(Me₂amd) → [the surface with 2 Me₂amd on its Co atom and 2 H on its O atoms]", "eV": {"r²SCAN+rVV10": -1.55, "HSE06-D3(BJ)": -1.1, "rev-vdW-DF2": -1.97, "RPBE": -0.32}, "agreement": "The 3 methods with dispersion agree on the sign, and span 0.87 eV, or 56% of r²SCAN+rVV10's value. RPBE, without dispersion, has the same sign as r²SCAN+rVV10."}, {"quantity": "energy for the atom to leave with its ligands", "definition": "[the surface with 2 Me₂amd on its Co atom and 2 H on its O atoms] → [the surface without its Co atom and with 2 H in its place] + Co(Me₂amd)₂", "eV": {"r²SCAN+rVV10": 3.67, "HSE06-D3(BJ)": 3.6, "rev-vdW-DF2": 2.93, "RPBE": 0.29}, "agreement": "The 3 methods with dispersion agree on the sign, and span 0.74 eV, or 20% of r²SCAN+rVV10's value. RPBE, without dispersion, has the same sign as r²SCAN+rVV10."}, {"quantity": "energy of the whole removal from this site", "definition": "[the starting surface] + 2 H(Me₂amd) → [the surface without its Co atom and with 2 H in its place] + Co(Me₂amd)₂", "eV": {"r²SCAN+rVV10": 0.71, "HSE06-D3(BJ)": 1.24, "rev-vdW-DF2": -0.47, "RPBE": 0.01}, "agreement": "The 3 methods with dispersion disagree on the sign, and span 1.71 eV, at least twice the size of r²SCAN+rVV10's value."}, {"quantity": "energy of the whole removal from the bulk crystal", "definition": "[one Co atom's share of the bulk crystal] + 2 H(Me₂amd) → Co(Me₂amd)₂ + H₂O", "eV": {"r²SCAN+rVV10": 1.37, "HSE06-D3(BJ)": 1.53, "rev-vdW-DF2": 0.53, "RPBE": 0.21}, "agreement": "The 3 methods with dispersion agree on the sign, and span 1.00 eV, or 73% of r²SCAN+rVV10's value. RPBE, without dispersion, has the same sign as r²SCAN+rVV10."}], "notes": ["In the search for the surface with 1 Me₂amd on its Co atom and 1 H on its O atoms, the learned potential met a form 0.17 eV below its own lowest, in which a proton went back to a ligand or to a metal atom, and which DFT didn't calculate. That form was passed over, so the state may be metastable.", "With 2 Me₂amd, a form with a ligand on a neighbouring atom may lie lower.", "For Co(Me₂amd)₂, a form whose total moment is 2 μB larger lies only 0.02 eV higher in r²SCAN+rVV10. The other methods didn't calculate it.", "In rev-vdW-DF2 a slab has next to no gap where r²SCAN+rVV10 gives it one, so those values are less sure.", "HSE06-D3(BJ)'s values are less sure, since the program warned of the starting surface, the surface with 1 Me₂amd on its Co atom and 1 H on its O atoms, the surface with 2 Me₂amd on its Co atom and 2 H on its O atoms and the surface without its Co atom and with 2 H in its place (dispersion reference change).", "D3's coefficients for Co switch near these structures, by a step of about 0.08 eV for each such atom, so HSE06-D3(BJ)'s values, and any that build on them, are less sure."], "states": {"about": "All of these are r²SCAN+rVV10's, unless a key names another method. An atom's number is its place in the cell, and a bonded neighbour is any atom within about 1.3 times the sum of the covalent radii. Atoms' moments are Hirshfeld's. A slab's gap and edges are those of the whole thin slab at its k-points, surface states and underside included, so they aren't the material's own. Where a molecule has no bound empty level, its LUMO is a state of its box. The dipole is the whole cell's, and is positive where its positive end is on top. Numbers differ from state to state. Positions are those of the reacting atom, its ligands and their bonded neighbours, or of the atoms around a vacancy, with the vacuum along +z.", "each": [{"state": "the starting surface", "formula": "Co₆₄O₆₄", "bonded_neighbours_Å": {"Co55": "O103 2.09, O106 2.09, O81 2.10, O108 2.12, O105 2.12"}, "bonds_that_tie_it_to_the_surface_Å": {"Co55": [2.09, 2.09, 2.1, 2.12, 2.12]}, "bader_charges_e": {"Co55": 1.3}, "moments_muB": {"cell": 0.0, "Co55": 2.58, "sizes on the other Co": "2.53 to 2.58"}, "gap_eV": {"r²SCAN+rVV10": 1.05, "HSE06-D3(BJ)": 3.11}, "band_edges_from_the_vacuum_eV": {"r²SCAN+rVV10": {"highest_filled": -4.02, "lowest_empty": -2.96}, "HSE06-D3(BJ)": {"highest_filled": -5.07, "lowest_empty": -1.96}}, "dipole_e_Å": -0.01, "positions_Å": "Co55 2.99 6.04 12.30; O81 2.99 5.98 10.21; O103 1.49 7.51 12.33; O105 1.49 4.53 12.33; O106 4.48 7.51 12.33; O108 4.48 4.53 12.33"}, {"state": "the surface with 1 Me₂amd on its Co atom and 1 H on its O atoms", "formula": "Co₆₄C₄H₁₀N₂O₆₄", "other_starts_relaxed_by_dft_lie_higher_by_eV": [0.0, 0.01, 0.01, 0.01, 0.17, 0.23], "bonded_neighbours_Å": {"Co55": "N133 1.99, O105 2.11, O81 2.12, O103 2.13", "H144": "O108 0.98"}, "bonds_that_tie_it_to_the_surface_Å": {"Co55": [2.11, 2.12, 2.13]}, "ligands'_bonds_to_metal_atoms_Å": ["Me₂amd: N129–Co62 2.06, N133–Co55 1.99"], "rise_from_its_starting_place_Å": 0.14, "bader_charges_e": {"Co55": 1.29, "N129": -1.27, "N133": -1.26, "sum over the ligands": -0.59}, "moments_muB": {"cell": 0.0, "Co55": 2.54, "sizes on the other Co": "2.53 to 2.58"}, "gap_eV": {"r²SCAN+rVV10": 1.04, "HSE06-D3(BJ)": 3.12}, "dipole_e_Å": 0.35}, {"state": "the surface with 2 Me₂amd on its Co atom and 2 H on its O atoms", "formula": "Co₆₄C₈H₂₀N₄O₆₄", "other_starts_relaxed_by_dft_lie_higher_by_eV": [0.02, 0.07, 0.25, 0.74, 0.86, 0.86], "bonded_neighbours_Å": {"Co55": "O103 1.95, O105 1.96, N150 1.99, N130 2.10", "H129": "O108 0.97", "H145": "O106 0.98"}, "bonds_that_tie_it_to_the_surface_Å": {"Co55": [1.95, 1.96]}, "ligands'_bonds_to_metal_atoms_Å": ["Me₂amd: N130–Co50 2.10, N130–Co55 2.10, N134–Co54 2.06", "Me₂amd: N146–Co56 2.03, N150–Co55 1.99"], "rise_from_its_starting_place_Å": 1.05, "bader_charges_e": {"Co55": 1.17, "N130": -1.22, "N134": -1.25, "N146": -1.26, "N150": -1.27, "sum over the ligands": -1.22}, "moments_muB": {"cell": 0.0, "Co55": 2.43, "sizes on the other Co": "2.49 to 2.58"}, "gap_eV": {"r²SCAN+rVV10": 0.96, "HSE06-D3(BJ)": 3.03}, "band_edges_from_the_vacuum_eV": {"r²SCAN+rVV10": {"highest_filled": -2.96, "lowest_empty": -2.0}, "HSE06-D3(BJ)": {"highest_filled": -4.03, "lowest_empty": -0.99}}, "dipole_e_Å": 0.82, "positions_Å": "Co50 -0.21 5.97 12.39; Co54 -0.01 3.07 12.49; Co55 1.96 6.06 13.35; Co56 2.90 9.02 12.48; O103 1.40 7.62 12.33; O105 1.54 4.47 12.29; O106 4.89 7.42 12.48; O108 4.50 4.21 12.44; H129 4.35 4.93 13.07; N130 0.18 5.80 14.44; C131 -0.08 7.03 15.19; C132 0.04 4.63 15.12; C133 -0.06 4.68 16.63; N134 -0.01 3.47 14.51; C135 -0.15 2.26 15.30; H136 -0.08 7.87 14.49; H137 0.69 7.25 15.94; H138 -1.06 7.02 15.69; H139 -1.11 4.74 16.94; H140 0.36 3.79 17.09; H141 0.45 5.55 17.04; H142 -0.98 2.30 16.01; H143 0.76 2.01 15.85; H144 -0.35 1.43 14.62; H145 4.35 7.16 13.25; N146 3.11 8.89 14.50; C147 3.08 10.19 15.15; C148 3.42 7.83 15.22; C149 3.89 7.97 16.65; N150 3.34 6.59 14.69; C151 3.67 5.45 15.54; H152 2.64 10.16 16.15; H153 4.07 10.65 15.21; H154 2.44 10.85 14.54; H155 4.31 8.96 16.83; H156 4.64 7.23 16.90; H157 3.05 7.83 17.35; H158 3.40 4.53 15.02; H159 4.75 5.38 15.77; H160 3.13 5.45 16.49"}, {"state": "H(Me₂amd)", "formula": "C₄H₁₀N₂", "other_starts_relaxed_by_dft_lie_higher_by_eV": [0.05], "bonded_neighbours_Å": {"H1": "N2 1.00"}, "bader_charges_e": {"H1": 0.39, "N6": -1.24}}, {"state": "the surface without its Co atom and with 2 H in its place", "formula": "Co₆₃H₂O₆₄", "other_starts_relaxed_by_dft_lie_higher_by_eV": [0.19], "bonded_neighbours_Å": {"H128": "O105 0.97", "H129": "O104 0.97", "O105": "H128 0.97, Co59 2.07, Co49 2.09, Co25 2.14", "O80": "Co27 2.03, Co23 2.03, Co25 2.05, Co47 2.07, Co14 2.07", "O104": "H129 0.97, Co61 2.03, Co54 2.04, Co27 2.22", "O102": "Co52 2.01, Co55 2.03, Co50 2.05, Co14 2.11", "O107": "Co60 1.94, Co61 2.02, Co59 2.02, Co47 2.08", "Co55": "O102 2.03, O78 2.03, O99 2.03, O96 2.07", "Co61": "O111 2.00, O107 2.02, O104 2.03, O84 2.10", "Co50": "O103 2.00, O73 2.02, O98 2.05, O102 2.05"}, "moments_muB": {"cell": -3.0, "sizes on the other Co": "2.52 to 2.58"}, "gap_eV": {"r²SCAN+rVV10": 1.03, "HSE06-D3(BJ)": 3.08}, "dipole_e_Å": 0.06, "positions_Å": "Co50 -0.12 6.24 12.24; Co55 2.77 9.10 12.23; Co61 3.20 2.97 12.32; O80 2.99 5.97 10.12; O102 1.33 7.68 12.38; O104 1.61 4.23 12.49; O105 4.66 7.39 12.37; O107 4.70 4.32 12.35; H128 3.91 7.10 12.92; H129 1.80 4.95 13.10"}, {"state": "Co(Me₂amd)₂", "formula": "CoC₈H₁₈N₄", "other_starts_relaxed_by_dft_lie_higher_by_eV": [0.0, 0.02], "bonded_neighbours_Å": {"Co1": "N2 1.89, N21 1.89, N17 1.92, N6 1.92, C19 2.34, C4 2.34"}, "bader_charges_e": {"Co1": 1.03, "N2": -1.27, "N6": -1.28, "N17": -1.28, "N21": -1.27}, "moments_muB": {"molecule": 1.0, "Co1": 0.96}, "homo_lumo_gap_eV": {"r²SCAN+rVV10": 1.96, "HSE06-D3(BJ)": 4.17}, "positions_Å": "Co1 9.55 10.05 9.95; N2 8.54 11.61 10.31; C3 7.75 12.25 11.32; C4 8.41 11.86 9.01; C5 7.48 12.88 8.44; N6 9.20 11.03 8.35; C7 9.21 10.84 6.92; H8 8.05 11.88 12.30; H9 6.67 12.06 11.21; H10 7.90 13.34 11.33; H11 7.57 13.82 8.99; H12 7.67 13.07 7.39; H13 6.44 12.54 8.54; H14 8.97 11.76 6.38; H15 8.50 10.07 6.61; H16 10.20 10.53 6.60; N17 9.89 9.06 11.56; C18 9.88 9.25 12.98; C19 10.69 8.24 10.90; C20 11.62 7.22 11.47; N21 10.56 8.49 9.60; C22 11.36 7.85 8.59; H23 10.12 8.33 13.53; H24 10.59 10.02 13.30; H25 8.88 9.57 13.30; H26 12.65 7.56 11.37; H27 11.54 6.28 10.92; H28 11.42 7.03 12.53; H29 11.07 8.23 7.61; H30 12.43 8.03 8.71; H31 11.21 6.76 8.58"}, {"state": "H₂O", "formula": "H₂O", "bonded_neighbours_Å": {"H1": "O2 0.96"}, "bader_charges_e": {"H1": 0.57, "O2": -1.14}}]}, "notes_on_the_results": {"doubts": ["In the surface with 2 Me₂amd on its Co atom and 2 H on its O atoms the ligands come within 2.5 Å of their periodic images, so its energy is that of a crowded layer.", "In the surface with 2 Me₂amd on its Co atom and 2 H on its O atoms two Co atoms are only 2.38 Å apart, against 2.93 at the start, so they may have bonded.", "The relaxation of the surface without its Co atom and with 2 H in its place ran out of steps, with a largest force of 0.04 eV/Å."]}, "run_times": ["r²SCAN+rVV10 relaxation in our DFT code, with the learned potential PET-MAD choosing the steps, 23 runs (128 to 160 atoms): 1,036 to 10,236 s each on 16 vCPUs (AMD EPYC, Intel Xeon).", "r²SCAN+rVV10 single point in our DFT code, with a search for lower electronic states, 19 runs (128 to 160 atoms): 737 to 4,362 s each on 16 vCPUs (AMD EPYC, Intel Xeon, Intel Xeon 6975P-C).", "search for low forms with the learned potential PET-MAD and D3(BJ), 10 runs (129 to 160 atoms): 1,046 to 6,449 s each on 16 vCPUs (AMD EPYC, Intel Xeon).", "search for low forms with the learned potential PET-MAD and D3(BJ) (128 atoms): 2,340 s on 32 vCPUs (AMD EPYC).", "rev-vdW-DF2 single point in our DFT code, with a search for lower electronic states, 5 runs (128 to 160 atoms): 273 to 398 s each on 16 vCPUs (AMD EPYC).", "RPBE single point in our DFT code, with a search for lower electronic states, 5 runs (128 to 160 atoms): 467 to 1,423 s each on 16 vCPUs (AMD EPYC, AMD EPYC 9755).", "HSE06-D3(BJ) single point in our DFT code, with a search for lower electronic states (128 atoms): 78 s on one H200.", "anneals by molecular dynamics, and relaxations with a learned potential, and not DFT, 4 runs (129 to 160 atoms): 102 to 148 s each on one shared H100.", "HSE06-D3(BJ) single point in our DFT code, with a search for lower electronic states, 2 runs (144 to 160 atoms): 129 to 285 s each on one H100.", "search for a molecule's low forms with the learned potential OrbMol-v2, 3 runs (3 to 31 atoms): 8 to 367 s each on 8 vCPUs (AMD EPYC).", "r²SCAN+rVV10 relaxation of a molecule in our DFT code, with the learned potential OrbMol-v2 choosing the steps, 6 runs (3 to 31 atoms): 14 to 902 s each on 16 vCPUs (AMD EPYC).", "r²SCAN+rVV10 single point of a molecule in our DFT code, with a search for lower electronic states, 3 runs (3 to 16 atoms): 32 to 47 s each on 8 vCPUs (AMD EPYC).", "rev-vdW-DF2 single point of a molecule in our DFT code, with a search for lower electronic states, 2 runs (3 to 16 atoms): 18 to 47 s each on 8 vCPUs (AMD EPYC).", "RPBE single point of a molecule in our DFT code, with a search for lower electronic states, 2 runs (3 to 16 atoms): 11 to 29 s each on 8 vCPUs (AMD EPYC).", "HSE06-D3(BJ) single point of a molecule in our DFT code, with a search for lower electronic states (16 atoms): 27 s on 16 vCPUs (AMD EPYC).", "ωB97M-V single point of a molecule in our DFT code, with a search for lower electronic states (16 atoms): 129 s on 16 vCPUs (AMD EPYC).", "HSE06-D3(BJ) single point in our DFT code, with a search for lower electronic states, 2 runs (129 atoms): 5,246 to 6,693 s each on 16 vCPUs (AMD EPYC).", "r²SCAN+rVV10 single point of a molecule in our DFT code, with a search for lower electronic states, 3 runs (31 atoms): 151 to 197 s each on 16 vCPUs (AMD EPYC).", "rev-vdW-DF2 single point of a molecule in our DFT code, with a search for lower electronic states (31 atoms): 47 s on 16 vCPUs (AMD EPYC).", "RPBE single point of a molecule in our DFT code, with a search for lower electronic states (31 atoms): 33 s on 16 vCPUs (AMD EPYC).", "HSE06-D3(BJ) single point of a molecule in our DFT code, with a search for lower electronic states (31 atoms): 26 s on one H200.", "ωB97M-V single point of a molecule in our DFT code, with a search for lower electronic states (31 atoms): 57 s on one H100.", "HSE06-D3(BJ) single point of a molecule in our DFT code, with a search for lower electronic states (3 atoms): 20 s on 8 vCPUs (AMD EPYC).", "ωB97M-V single point of a molecule in our DFT code, with a search for lower electronic states (3 atoms): 66 s on 8 vCPUs (AMD EPYC).", "r²SCAN+rVV10 single point of the bulk crystal in our DFT code, with a search for lower electronic states (4 atoms): 20 s on 16 vCPUs (AMD EPYC).", "rev-vdW-DF2 single point of the bulk crystal in our DFT code, with a search for lower electronic states (4 atoms): 9 s on 16 vCPUs (AMD EPYC).", "RPBE single point of the bulk crystal in our DFT code, with a search for lower electronic states (4 atoms): 10 s on 16 vCPUs (AMD EPYC).", "HSE06-D3(BJ) single point of the bulk crystal in our DFT code, with a search for lower electronic states (4 atoms): 21 s on one H200."]}